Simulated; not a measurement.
{"formula": "Gd2Te4SO14", "space_group": "P-1", "property": "Mössbauer parameters", "of": {"nucleus": "155Gd"}, "method": {"name": "r²SCAN", "program": "dft", "known_error": "In our tests its isomer shifts missed 17 measured ones by 0.02 mm/s on average, of a range of 0.7."}, "notes": ["The parameters are for atoms at rest. Velocities are for the γ ray of 86.5 keV. The coupling is eQVzz, for the ground level's tabulated quadrupole moment Q of +1270 mb (Stone, IAEA, INDC(NDS)-0833, 2021). A site's number counts its element's sites in the structure's order.", "The isomer shift is against a source in SmPd₃, from the density at the nucleus by a straight line that is fitted to the measured shifts of 17 sites. Thirteen of those sites are in closely related silicides, and none is in an oxide. In our tests on three metals, Vzz was 0.4 to 1.6 times the measured one.", "Spin–orbit coupling is left out, which can move the gradients at and beside Gd and Te. In our tests it moved some heavy elements' by next to nothing, and Bi's in Bi₂Se₃ by over half.", "The gradients are those of the magnetic state, whose order, uneven filling of the orbitals or slight distortion can give a site a gradient or an asymmetry that the structure's symmetry forbids.", "The remaining notes are on the crystal's structure and ground state.", "The gap in r²SCAN is typically 20 to 30% too narrow, by our tests.", "r²SCAN can choose the wrong magnetic order, or give one to a crystal that really has none."], "caution": "The crystal's structure or ground state is in some doubt; see the notes after the results.", "structure": {"cell": {"a": 6.893, "b": 9.419, "c": 10.004, "alpha": 90.07, "beta": 72.78, "gamma": 88.22}, "sites": [["Gd", "2i", 0.1324, 0.197, 0.4189], ["Gd", "2i", 0.2594, 0.9761, 0.7198], ["Te", "2i", 0.1261, 0.2523, 0.0432], ["Te", "2i", 0.2599, 0.8933, 0.2153], ["Te", "2i", 0.4281, 0.6371, 0.8592], ["Te", "2i", 0.4432, 0.6951, 0.458], ["S", "2i", 0.0213, 0.4541, 0.7169], ["O", "2i", 0.0193, 0.9222, 0.3661], ["O", "2i", 0.0344, 0.3823, 0.5832], ["O", "2i", 0.0828, 0.1221, 0.1921], ["O", "2i", 0.0879, 0.4057, 0.2794], ["O", "2i", 0.09, 0.6293, 0.1621], ["O", "2i", 0.1822, 0.1157, 0.9045], ["O", "2i", 0.2197, 0.8051, 0.5629], ["O", "2i", 0.2304, 0.4791, 0.7228], ["O", "2i", 0.2254, 0.7804, 0.8864], ["O", "2i", 0.3671, 0.1631, 0.5599], ["O", "2i", 0.3895, 0.7317, 0.2813], ["O", "2i", 0.3987, 0.0238, 0.2913], ["O", "2i", 0.4207, 0.2543, 0.0451], ["O", "2i", 0.4453, 0.3137, 0.3258]], "relaxed_in": "r²SCAN", "starting_structure": "a measured one from the Crystallography Open Database"}, "values": {"sites": {"Gd1": {"isomer_shift_mm_per_s": 0.61, "quadrupole_coupling_mm_per_s": 5.16, "Vzz_1e21_V_per_m2": 11.7, "asymmetry": 0.57, "Vzz_axis": "at 49° to its shortest bond (to O)"}, "Gd2": {"isomer_shift_mm_per_s": 0.56, "quadrupole_coupling_mm_per_s": -6.14, "Vzz_1e21_V_per_m2": -13.9, "asymmetry": 0.45, "Vzz_axis": "at 43° to its shortest bond (to O)"}}, "mean_isomer_shift_mm_per_s": 0.58}, "ground_state": {"method": "r²SCAN", "program": "dft", "energy_above_hull_meV_per_atom": 0, "magnetic_order": "ferrimagnetic", "kind_of_order_is_decided_in_this_method": false}, "notes_on_the_results": {"notes": ["No hyperfine field is given, since in our tests at Eu and Gd its contact part was 3 to 8 times the whole measured field.", "The remaining notes are on the crystal's structure and ground state.", "The magnetic order is undecided, since the lowest states are too close to rank with confidence. Its opposed Gd moments are equal, as in an antiferromagnet, and it counts as ferrimagnetic only because no symmetry relates their sites."]}, "run_times": {"this_property": ["r²SCAN single point with electric field gradients (42 atoms, 72 k-points, spin-polarised): 2.8 min on 16 vCPUs (AMD EPYC)."]}}